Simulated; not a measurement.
{"material": "amorphous SiO₂/largely crystalline HfO₂ with an oxide layer of Gd, at 10.9×10¹⁴ cations/cm²", "family": "thinner and thicker dipole layers between amorphous silica and largely crystalline hafnia", "design": {"dopant": "Gd", "codopant": null, "share": 50, "cations": 12}, "added_cations_1e14_per_cm2": {"Gd": 10.88}, "method": "Learned potentials made this structure. NEP89 quenched the two films, and PET-MAD relaxed them, and then, with every mass set to 25 u, melted the middle of the stack at 5000 K, held it at 3200 K for 4.5 ps, cooled it to 1400 K in 9 ps and then to 100 K, and relaxed it. r²SCAN in VASP at 420 eV (PAW, Γ point, dipole correction) then relaxed it for up to 12 steps, towards 0.12 eV/Å. Atoms tagged 0 stayed where the potentials put them, and those tagged 2 moved as one body. A threshold shift is the vacuum step of a blank, which is the same stack with a layer of HfO₂, less this stack's. The learned potential is poor for open 4f shells, so it melted Y in place of Gd, and only the DFT relaxation tells the two apart. There Gd is trivalent, with its 4f electrons held in the core, so their levels are left out of the gap. Our DFT code has no PAW file of Eu, Gd or Yb with 4f in the core, so VASP calculated these cells. The undoped ones are our DFT code's. The blank's layer has as many cations as this one. What HSE06 adds to the blank is taken from a blank with eight. No cell was tested for whether bonds still join the silica to the hafnia.", "check_against_measurements": "At this dose the method failed its check. With La, Al and Y, mean shifts from the blank were 0.37 V off, where predicting no shift gives 0.29, though the three came out in the measured order. From the stack with no layer, which wasn't the check's zero, they were 0.20 V off. The measured values were interpolated or scaled from other doses, and the other elements and quantities are unchecked at this one. Measured with Gd alone, in other stacks: about −0.35 V from a cap of unknown dose, though +0.11 V without the gate's silicon overlayer (Caraveo-Frescas et al., Applied Physics Letters, 2012).", "limits": "There is no silicon channel, gate metal or fixed charge, and the layer was put at the interface by hand. The potentials have no explicit long-range electrostatics. PET-MAD's energies favour large dipoles more than r²SCAN's do, so it probably exaggerates differences between layers. The slab's free faces can set its gap. The melt's height is fixed by an assumed volume for each oxide, which the added thickness mostly repeats.", "note": "This is one small glass. Its step scatters from glass to glass by 0.6 to 1.2 V, depending on the layer, so only the mean of many is a prediction. A state's shares are of its weight inside VASP's PAW spheres, and another division would give other shares.", "zero_of_the_shifts": "The blank only adds HfO₂ to HfO₂, which should shift nothing, yet its vacuum step lies 0.41 ± 0.05 V from that of the stack with no layer, for an unknown cause. So the zero of these shifts is unsure by about that much, and those from the blank were mostly more negative than the measured ones.", "threshold_shift_of_all_cells_V": {"mean": -0.701, "standard_error": 0.078, "cells": 128, "mean_from_the_stack_with_no_layer": -0.291}, "r2SCAN": {"vacuum_step_hafnia_less_silica_eV": -0.265, "slab_gap_eV": 3.893, "highest_filled_state_shares": {"O": 0.92, "Si": 0.0, "Hf": 0.03, "Gd": 0.06}, "lowest_empty_state_shares": {"O": 0.29, "Si": 0.1, "Hf": 0.05, "Gd": 0.56}, "threshold_shift_V": -1.566, "largest_force_left_eV_per_angstrom": 0.129, "dopants": {"Gd": {"effective_coordination_number": 4.82, "oxygen_bond_angstrom": 2.271, "share_of_its_oxygens_on_Si": 0.36, "share_of_its_oxygens_on_Hf": 0.62}}, "Si_O_Si_bridges": 40, "oxygens_on_one_Si": 16, "O_O_bonds": 0}, "structure_from_the_learned_potentials": {"cell_angstrom": [10.5, 10.5, 31.0], "elements": "O Si O Si O O O Si Si Si Si O O O O O O O Si O O O O O O O O Si Si O O O Si Si Si Si O O O O O Si O Si Si O O Si O O O Si Si Si O O Si O O O O O O O O O O Si Si O O Si O O O Hf Hf O O O O Hf Hf O O Hf O O O Hf Hf O Hf O O O O O O Hf Hf Hf O Hf Hf O O O O O O O O O Hf Hf Hf O O O O Hf Hf O O O Hf O O Hf O Hf Hf O Hf O O O O Hf O O O O Gd Gd Gd O O O O O O O Gd O O Gd Gd Gd O Gd Gd O O O O O Gd O O O Gd Gd", "tags": "000111001000100001110011001000101100001100001110000111111100111110111110122111221122221221111121112222111211111111122221222222111121212122122222111111111111111111111111111111", "positions_angstrom": [[5.39, 8.342, 5.984], [2.246, 3.444, 6.067], [2.34, 6.485, 8.051], [3.651, 9.011, 14.382], [8.886, 5.445, 10.702], [10.305, 9.75, 14.052], [1.194, 2.421, 5.35], [0.856, 8.887, 6.566], [7.528, 4.772, 10.188], [4.861, 2.137, 6.682], [2.404, 6.354, 6.422], [0.125, 1.775, 7.675], [9.67, 10.253, 10.612], [1.341, 10.381, 6.128], [5.27, 7.155, 8.299], [6.27, 3.005, 6.694], [5.158, 4.375, 8.542], [3.08, 3.563, 10.168], [0.187, 0.947, 11.134], [3.95, 6.363, 12.007], [3.773, 2.955, 5.775], [7.704, 4.504, 8.578], [5.135, 9.608, 14.681], [3.574, 8.74, 12.756], [3.962, 6.274, 6.054], [1.108, 8.76, 8.163], [2.399, 7.924, 10.404], [6.443, 4.4, 7.547], [5.823, 9.786, 6.597], [7.312, 9.922, 6.008], [7.323, 0.792, 10.158], [1.628, 7.661, 5.827], [7.209, 6.74, 14.077], [6.732, 1.946, 11.132], [0.986, 2.712, 8.655], [5.941, 8.342, 9.155], [6.418, 5.698, 6.555], [5.719, 9.681, 8.226], [1.354, 0.459, 12.219], [2.382, 10.026, 14.61], [4.353, 1.982, 8.233], [0.433, 1.247, 6.171], [5.031, 0.62, 6.124], [8.786, 10.09, 6.561], [1.077, 0.216, 13.873], [5.232, 8.137, 10.586], [3.525, 7.616, 15.274], [1.553, 7.498, 9.065], [9.752, 8.802, 6.298], [9.444, 0.815, 5.709], [1.853, 4.984, 5.732], [2.72, 7.571, 11.987], [10.461, 5.148, 10.348], [5.447, 6.826, 11.514], [9.962, 2.125, 11.944], [5.328, 2.467, 10.557], [3.408, 10.498, 18.427], [6.273, 5.667, 10.708], [0.121, 3.906, 9.302], [8.699, 10.322, 8.176], [7.516, 8.635, 9.692], [7.336, 0.462, 15.514], [1.006, 1.768, 14.454], [0.381, 6.558, 9.683], [1.144, 1.654, 9.965], [2.088, 3.343, 7.666], [0.512, 4.658, 11.797], [8.306, 10.096, 9.688], [4.403, 3.146, 9.387], [7.59, 3.391, 11.093], [4.2, 9.456, 17.417], [5.295, 6.881, 6.697], [9.912, 1.575, 17.146], [7.804, 0.566, 25.646], [7.475, 9.316, 23.833], [7.66, 4.133, 20.307], [10.16, 2.471, 19.028], [6.254, 5.347, 19.531], [10.244, 0.571, 25.595], [4.947, 9.322, 23.637], [6.272, 3.243, 16.71], [2.108, 2.227, 21.559], [1.113, 4.066, 24.122], [2.552, 4.065, 25.648], [4.994, 7.57, 25.595], [8.949, 5.816, 25.222], [9.452, 0.846, 20.051], [7.803, 4.066, 25.65], [2.226, 2.316, 23.834], [7.43, 0.297, 20.089], [4.691, 9.299, 21.421], [5.902, 7.388, 17.57], [0.268, 3.07, 15.82], [6.234, 0.438, 21.933], [2.553, 0.565, 25.648], [3.86, 5.265, 16.881], [0.978, 0.588, 22.011], [7.406, 0.419, 18.077], [7.476, 2.317, 23.834], [3.698, 5.815, 25.223], [3.699, 9.314, 25.221], [6.363, 4.067, 24.123], [3.384, 7.744, 21.636], [10.394, 5.531, 21.438], [10.249, 9.559, 21.394], [2.225, 9.316, 23.833], [6.765, 2.26, 20.196], [0.476, 9.04, 19.638], [0.844, 6.014, 19.767], [3.251, 9.539, 19.797], [1.286, 4.083, 22.061], [4.142, 1.434, 18.676], [6.246, 4.063, 21.973], [3.769, 3.52, 20.768], [5.237, 2.262, 21.517], [1.112, 0.566, 24.122], [8.949, 2.316, 25.223], [10.244, 4.071, 25.592], [10.198, 2.323, 23.638], [8.465, 5.917, 21.082], [7.804, 7.566, 25.647], [1.113, 7.566, 24.12], [8.949, 9.316, 25.222], [2.553, 7.564, 25.646], [10.197, 9.325, 23.636], [10.197, 5.825, 23.636], [2.04, 7.707, 20.066], [8.402, 9.124, 20.87], [1.567, 2.316, 19.707], [3.834, 7.224, 17.499], [2.226, 5.814, 23.833], [7.77, 2.033, 16.706], [6.363, 7.566, 24.122], [3.693, 0.939, 21.66], [6.362, 0.565, 24.121], [5.993, 7.586, 21.8], [7.476, 5.815, 23.836], [10.244, 7.571, 25.592], [0.648, 7.635, 21.85], [3.698, 2.315, 25.224], [4.948, 2.322, 23.639], [4.993, 4.07, 25.594], [4.994, 0.568, 25.594], [4.947, 5.825, 23.638], [9.06, 3.814, 12.984], [2.098, 3.117, 12.062], [7.046, 10.063, 13.699], [1.482, 7.173, 12.901], [0.972, 3.711, 17.665], [6.817, 1.436, 12.626], [8.875, 3.016, 15.114], [8.389, 3.443, 18.363], [5.99, 9.346, 19.799], [3.654, 6.492, 19.397], [10.253, 7.438, 14.291], [6.223, 5.804, 14.956], [9.658, 3.735, 20.59], [3.974, 5.446, 14.669], [4.656, 5.84, 21.337], [3.162, 3.376, 18.539], [1.906, 7.734, 17.923], [0.355, 9.613, 17.506], [0.108, 6.075, 17.547], [8.533, 5.937, 13.574], [6.335, 7.305, 12.78], [7.757, 8.115, 14.746], [8.528, 6.36, 18.137], [3.119, 3.862, 13.67], [7.317, 7.406, 19.855], [10.329, 7.877, 16.332], [2.003, 0.341, 17.716], [0.239, 5.041, 15.411], [6.26, 9.452, 16.83], [6.762, 5.296, 17.248]]}, "structure_after_r2SCAN": {"cell_angstrom": [10.5, 10.5, 31.0], "elements": "O Si O Si O O O Si Si Si Si O O O O O O O Si O O O O O O O O Si Si O O O Si Si Si Si O O O O O Si O Si Si O O Si O O O Si Si Si O O Si O O O O O O O O O O Si Si O O Si O O O Hf Hf O O O O Hf Hf O O Hf O O O Hf Hf O Hf O O O O O O Hf Hf Hf O Hf Hf O O O O O O O O O Hf Hf Hf O O O O Hf Hf O O O Hf O O Hf O Hf Hf O Hf O O O O Hf O O O O Gd Gd Gd O O O O O O O Gd O O Gd Gd Gd O Gd Gd O O O O O Gd O O O Gd Gd", "tags": "000111001000100001110011001000101100001100001110000111111100111110111110122111221122221221111121112222111211111111122221222222111121212122122222111111111111111111111111111111", "positions_angstrom": [[5.39, 8.342, 5.984], [2.246, 3.444, 6.067], [2.34, 6.485, 8.051], [3.705, 8.975, 14.266], [8.929, 5.461, 10.68], [10.283, 9.74, 13.872], [1.194, 2.421, 5.35], [0.856, 8.887, 6.566], [7.574, 4.781, 10.184], [4.861, 2.137, 6.682], [2.404, 6.354, 6.422], [0.125, 1.775, 7.675], [9.671, 10.198, 10.587], [1.341, 10.381, 6.128], [5.27, 7.155, 8.299], [6.27, 3.005, 6.694], [5.158, 4.375, 8.542], [3.046, 3.531, 10.121], [0.196, 0.901, 11.069], [3.994, 6.342, 11.928], [3.773, 2.955, 5.775], [7.704, 4.504, 8.578], [5.147, 9.648, 14.55], [3.625, 8.757, 12.63], [3.962, 6.274, 6.054], [1.108, 8.76, 8.163], [2.47, 7.951, 10.322], [6.443, 4.4, 7.547], [5.823, 9.786, 6.597], [7.312, 9.922, 6.008], [7.326, 0.778, 10.188], [1.628, 7.661, 5.827], [7.238, 6.756, 13.992], [6.744, 1.989, 11.122], [0.986, 2.712, 8.655], [5.941, 8.342, 9.155], [6.418, 5.698, 6.555], [5.719, 9.681, 8.226], [1.396, 0.356, 12.082], [2.364, 9.905, 14.504], [4.353, 1.982, 8.233], [0.433, 1.247, 6.171], [5.031, 0.62, 6.124], [8.786, 10.09, 6.561], [1.111, 0.128, 13.724], [5.232, 8.163, 10.573], [3.645, 7.537, 15.063], [1.553, 7.498, 9.065], [9.752, 8.802, 6.298], [9.444, 0.815, 5.709], [1.853, 4.984, 5.732], [2.793, 7.576, 11.886], [10.5, 5.142, 10.354], [5.485, 6.842, 11.472], [9.996, 2.083, 11.89], [5.342, 2.496, 10.532], [3.593, 10.373, 18.154], [6.324, 5.692, 10.685], [0.121, 3.906, 9.302], [8.699, 10.322, 8.176], [7.518, 8.62, 9.678], [7.383, 0.469, 15.338], [1.102, 1.693, 14.249], [0.405, 6.564, 9.703], [1.149, 1.609, 9.905], [2.088, 3.343, 7.666], [0.566, 4.64, 11.781], [8.299, 10.085, 9.686], [4.394, 3.151, 9.376], [7.63, 3.397, 11.057], [4.33, 9.277, 17.167], [5.295, 6.881, 6.697], [10.085, 1.469, 16.946], [8.099, 0.492, 25.311], [7.771, 9.242, 23.498], [7.939, 4.058, 20.042], [10.432, 2.403, 18.795], [6.524, 5.26, 19.274], [10.54, 0.497, 25.26], [5.242, 9.249, 23.302], [6.342, 3.101, 16.73], [2.424, 2.151, 21.234], [1.409, 3.992, 23.787], [2.848, 3.991, 25.313], [5.29, 7.497, 25.26], [9.245, 5.742, 24.887], [9.737, 0.777, 19.811], [8.099, 3.992, 25.315], [2.522, 2.242, 23.499], [7.72, 0.204, 19.852], [4.936, 9.232, 21.122], [6.059, 7.226, 17.326], [0.372, 2.942, 15.64], [6.534, 0.364, 21.632], [2.849, 0.491, 25.313], [3.886, 5.155, 16.621], [1.293, 0.524, 21.684], [7.756, 0.26, 17.857], [7.771, 2.244, 23.5], [3.994, 5.742, 24.888], [3.994, 9.241, 24.886], [6.659, 3.994, 23.788], [3.655, 7.679, 21.343], [10.668, 5.44, 21.152], [10.524, 9.518, 21.111], [2.521, 9.242, 23.498], [7.078, 2.167, 19.894], [0.716, 8.952, 19.375], [1.091, 5.93, 19.492], [3.457, 9.455, 19.543], [1.587, 4.003, 21.734], [4.423, 1.257, 18.34], [6.551, 3.964, 21.664], [4.083, 3.391, 20.435], [5.547, 2.174, 21.205], [1.408, 0.492, 23.787], [9.245, 2.243, 24.888], [10.54, 3.998, 25.257], [10.494, 2.25, 23.303], [8.755, 5.826, 20.787], [8.1, 7.492, 25.312], [1.409, 7.493, 23.785], [9.244, 9.242, 24.887], [2.849, 7.491, 25.311], [10.493, 9.252, 23.301], [10.493, 5.751, 23.301], [2.273, 7.626, 19.808], [8.678, 9.061, 20.621], [1.844, 2.272, 19.399], [4.003, 7.11, 17.253], [2.521, 5.741, 23.498], [7.887, 1.941, 16.588], [6.659, 7.492, 23.787], [4.011, 0.849, 21.341], [6.658, 0.492, 23.786], [6.261, 7.53, 21.501], [7.772, 5.742, 23.501], [10.54, 7.498, 25.258], [0.935, 7.558, 21.556], [3.994, 2.242, 24.889], [5.244, 2.248, 23.304], [5.289, 3.996, 25.26], [5.29, 0.494, 25.259], [5.243, 5.751, 23.303], [9.181, 3.87, 13.033], [2.095, 2.979, 12.045], [7.032, 10.068, 13.533], [1.548, 7.14, 12.749], [1.171, 3.627, 17.362], [6.787, 1.526, 12.623], [8.914, 2.937, 15.051], [8.666, 3.414, 18.1], [6.234, 9.305, 19.485], [3.861, 6.397, 19.125], [10.301, 7.445, 14.042], [6.332, 5.662, 14.763], [9.922, 3.635, 20.337], [4.085, 5.341, 14.445], [4.908, 5.736, 21.032], [3.53, 3.256, 18.158], [2.101, 7.64, 17.678], [0.48, 9.577, 17.262], [0.386, 5.975, 17.293], [8.563, 6.023, 13.413], [6.349, 7.365, 12.731], [7.713, 8.101, 14.758], [8.799, 6.325, 17.863], [3.236, 3.668, 13.586], [7.582, 7.342, 19.586], [10.586, 7.78, 16.064], [2.188, 0.27, 17.473], [0.262, 4.82, 14.985], [6.439, 9.339, 16.674], [7.039, 5.195, 17.017]]}, "run_times": ["melt and quench of 2 cells with the learned potential PET-MAD, 64 runs (174 atoms): 2,160 to 6,438 s each on 4 vCPUs (AMD EPYC, Intel Xeon).", "r²SCAN relaxation in VASP, 128 runs (174 atoms): 1,332 to 7,507 s each on 16 vCPUs (AMD EPYC, Intel Xeon).", "HSE06 single point in VASP, 4 runs (174 atoms): 1,498 to 1,744 s each on 16 vCPUs (AMD EPYC)."]}